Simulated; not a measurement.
{"formula": "Sb4O7", "space_group": "P-1", "property": "band gap under pressure", "method": {"name": "r²SCAN, from cells of slightly less and more volume with the shape and atoms relaxed, at 0 K", "program": "dft", "known_error": "In our tests of r²SCAN on nine mostly stiff crystals without moments, the gap's dE/d ln V was on average 1.0 eV from the measured one and its dE/dP 7 meV per GPa, though a soft crystal's error per GPa can be many times that."}, "notes": ["The slopes leave out spin–orbit coupling, which can change them.", "The remaining notes are on the crystal's structure and ground state.", "The gap in r²SCAN is typically 20 to 30% too narrow, by our tests."], "caution": "The crystal's structure or ground state is in some doubt; see the notes after the results.", "values": {"gap_slope_with_pressure_meV_per_GPa": -38.0, "gap_slope_with_log_volume_eV": 1.7, "least_direct_gap_slope_with_log_volume_eV": 1.29, "hydrostatic_bulk_modulus_GPa": 44.8}, "structure": {"cell": {"a": 6.633, "b": 7.424, "c": 7.396, "alpha": 68.09, "beta": 85.11, "gamma": 75.57}, "sites": [["Sb", "1a", 0, 0, 0], ["Sb", "1b", 0, 0, 0.5], ["Sb", "2i", 0.2444, 0.5354, 0.399], ["Sb", "2i", 0.2859, 0.5561, 0.8592], ["Sb", "2i", 0.4546, 0.0291, 0.2385], ["O", "2i", 0.0992, 0.712, 0.1505], ["O", "2i", 0.1133, 0.9416, 0.764], ["O", "2i", 0.2098, 0.7478, 0.5179], ["O", "2i", 0.2075, 0.1485, 0.3697], ["O", "2i", 0.2809, 0.0475, 0.0238], ["O", "2i", 0.4812, 0.3236, 0.1151], ["O", "2i", 0.4814, 0.4138, 0.7051]], "relaxed_in": "r²SCAN", "starting_structure": "a guess, made by putting other elements into another crystal's structure, and relaxing or resizing it with learned potentials"}, "ground_state": {"method": "r²SCAN", "program": "dft", "energy_above_hull_meV_per_atom": 44, "band_gap_eV": 3.04, "band_gap_with_spin_orbit_eV": 3.02, "magnetic_order": "none"}, "notes_on_the_results": {"notes": ["With 2% less and more volume (steps of 0.02 in ln V), and the shape and atoms relaxed, the pressure changes by +0.96 and −0.83 GPa, which is a bulk modulus of 44.8 GPa. Each 1% of volume changes a by 0.29%, b by 0.46% and c by 0.14%, and the angles too.", "The r²SCAN gap changes by −34 meV when squeezed and by +34 meV when stretched, so dE/d ln V is 1.70 eV and dE/dP is −38.0 meV per GPa.", "The least direct gap changes by −27 meV when squeezed and by +25 meV when stretched, so its dE/d ln V is 1.29 eV and its dE/dP is −28.8 meV per GPa.", "The remaining notes are on the crystal's structure and ground state.", "Learned potentials relaxed some other structures of this formula and put them higher, and DFT didn't calculate them, so one may still be lower."]}, "run_times": {"this_property": ["r²SCAN relaxation in a fixed cell, 11 runs (22 atoms, 120 k-points): from 22 s (3 steps) to 85 s (7 steps) on 16 vCPUs (AMD EPYC), summing to 8.5 min.", "r²SCAN single point with band energies, 3 runs (22 atoms, 36 k-points): from 9 s (bands at 40 k-points) to 13 s (bands at 80 k-points) on 16 vCPUs (AMD EPYC), summing to 35 s.", "Together these used 2.4 vCPU-hours."]}}